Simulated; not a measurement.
{"material": "amorphous SiO₂/largely crystalline HfO₂ with an oxide layer of 75% B and 25% La", "family": "dipole layers between amorphous silica and largely crystalline hafnia", "design": {"dopant": "B", "codopant": "La", "share": 25}, "added_cations_1e14_per_cm2": {"B": 5.44, "La": 1.81}, "method": "Learned potentials made this structure. NEP89 quenched the two films, and PET-MAD relaxed them, and then, with every mass set to 25 u, melted the middle of the stack at 5000 K, held it at 3200 K for 4.5 ps, cooled it to 1400 K in 9 ps and then to 100 K, and relaxed it. r²SCAN at 500 eV (PAW, Γ point, dipole correction) then relaxed it for up to 12 steps, towards 0.12 eV/Å. Atoms tagged 0 stayed where the potentials put them, and those tagged 2 moved as one body. The undoped stacks' and crystalline oxides' values were calculated beforehand in the DFT code, with the same PAW files. A threshold shift is the vacuum step of a blank, which is the same stack with a layer of HfO₂, less this stack's.", "check_against_measurements": "This method missed its check: for six elements, differences between mean shifts were 0.32 V off, where 0.25 was allowed and predicting no change gives 0.44. That supports a large change's direction, and not its size. The other quantities are unchecked.", "limits": "There is no silicon channel, gate metal or fixed charge, and the layer was put at the interface by hand. The potentials have no explicit long-range electrostatics. PET-MAD's energies favour large dipoles more than r²SCAN's do, so it probably exaggerates differences between layers. The slab's free faces can set its gap. The melt's height is fixed by an assumed volume for each oxide, which the added thickness mostly repeats.", "note": "This is one small glass. Its step scatters from glass to glass by 0.6 to 1.2 V, depending on the layer, so only the mean of many is a prediction. A state's shares are as the DFT code divides it among the atoms, and another division would give other shares.", "zero_of_the_shifts": "The blank only adds HfO₂ to HfO₂, which should shift nothing, yet its vacuum step lies 0.26 ± 0.05 V from that of the stack with no layer, for an unknown cause. So the zero of these shifts is unsure by about that much, and those from the blank were mostly more negative than the measured ones.", "threshold_shift_of_all_cells_V": {"mean": -0.348, "standard_error": 0.078, "cells": 126, "mean_from_the_stack_with_no_layer": -0.085}, "r2SCAN": {"vacuum_step_hafnia_less_silica_eV": -1.282, "slab_gap_eV": 4.314, "highest_filled_state_shares": {"Si": 0.0, "O": 0.93, "Hf": 0.05, "La": 0.01, "B": 0.01}, "lowest_empty_state_shares": {"Si": 0.0, "O": 0.39, "Hf": 0.6, "La": 0.01, "B": 0.0}, "threshold_shift_V": 0.661, "largest_force_left_eV_per_angstrom": 0.114, "dopants": {"B": {"effective_coordination_number": 3.28, "oxygen_bond_angstrom": 1.397, "share_of_its_oxygens_on_Si": 0.56, "share_of_its_oxygens_on_Hf": 0.39}, "La": {"effective_coordination_number": 5.25, "oxygen_bond_angstrom": 2.421, "share_of_its_oxygens_on_Si": 0.27, "share_of_its_oxygens_on_Hf": 0.73}}, "Si_O_Si_bridges": 41, "oxygens_on_one_Si": 14, "O_O_bonds": 0}, "structure_from_the_learned_potentials": {"cell_angstrom": [10.5, 10.5, 29.0], "elements": "Si O O Si Si O O O O Si O O O Si O Si O Si O O O O Si O Si Si Si Si O O Si O O O Si Si Si Si O O O O Si O O O Si O O O O O O O O Si O O O O O O O O O Si O Si O Si O Si O O O Hf O O Hf O Hf Hf Hf O O Hf Hf O Hf O O O Hf O Hf O O O O O Hf Hf O O Hf O Hf O O O O O O Hf Hf O O Hf O O O O O Hf O Hf O O O Hf O Hf O O O Hf Hf O O Hf O O O O O La La B O O O O B O B B O O O B B O O O", "tags": "01111010111010101101110001110011001101001000010100111111110111100010000121221121212121122221121111212221221111211112212212112222221221121211212111111111111111111111", "positions_angstrom": [[6.169, 8.598, 8.507], [0.135, 9.668, 12.618], [9.975, 3.225, 9.67], [10.454, 8.194, 11.872], [7.301, 5.296, 15.834], [3.147, 6.063, 6.748], [2.675, 5.305, 10.995], [7.966, 6.501, 6.005], [5.272, 8.133, 9.737], [8.611, 7.616, 14.324], [10.285, 1.872, 13.606], [3.481, 0.656, 8.168], [6.602, 4.164, 12.569], [1.668, 5.991, 7.438], [7.595, 7.295, 10.655], [1.436, 3.488, 6.139], [4.672, 9.182, 14.522], [3.141, 8.836, 14.993], [7.749, 8.847, 8.699], [1.473, 3.657, 12.553], [4.958, 1.242, 10.204], [1.36, 7.491, 11.509], [9.06, 3.06, 6.485], [9.16, 4.525, 7.129], [2.323, 1.757, 8.356], [9.484, 4.338, 10.708], [6.448, 4.606, 11.039], [1.498, 6.242, 10.451], [2.502, 4.258, 5.126], [5.231, 5.897, 5.348], [8.648, 7.77, 9.493], [7.934, 4.698, 10.398], [0.892, 1.212, 8.877], [1.892, 6.64, 8.918], [6.002, 7.45, 10.983], [0.133, 3.447, 13.385], [6.396, 6.218, 6.492], [5.613, 8.09, 13.772], [6.425, 4.864, 7.429], [9.197, 1.808, 7.518], [5.098, 1.869, 15.197], [5.918, 7.503, 7.348], [6.14, 3.351, 6.852], [2.119, 2.193, 6.803], [5.834, 2.175, 7.922], [3.015, 2.828, 9.411], [3.899, 4.96, 5.775], [5.565, 8.407, 12.185], [10.445, 3.09, 5.544], [4.702, 3.563, 6.103], [5.124, 6.62, 14.144], [3.875, 3.18, 11.935], [10.5, 5.588, 10.537], [9.461, 3.875, 12.293], [5.551, 5.94, 11.174], [4.298, 2.733, 10.437], [5.556, 3.688, 10.08], [9.025, 0.896, 10.102], [7.493, 2.953, 5.97], [3.199, 5.313, 13.596], [9.502, 7.421, 12.951], [9.779, 8.47, 10.421], [2.158, 9.415, 13.804], [9.209, 6.753, 8.336], [0.376, 6.528, 6.518], [5.028, 0.92, 8.586], [9.369, 8.528, 15.406], [9.854, 1.72, 9.0], [5.696, 10.062, 8.086], [9.309, 6.097, 6.888], [1.32, 4.409, 7.499], [2.875, 4.411, 12.345], [7.432, 9.99, 22.056], [7.222, 2.547, 17.696], [2.178, 2.254, 23.822], [5.682, 3.626, 22.347], [7.49, 8.821, 18.383], [3.647, 0.424, 18.623], [3.934, 6.209, 23.449], [2.196, 8.566, 20.214], [2.182, 3.624, 22.349], [5.6, 9.736, 18.628], [9.181, 8.876, 22.349], [5.651, 3.389, 20.223], [5.684, 5.064, 23.873], [7.394, 2.347, 19.753], [0.408, 7.092, 19.81], [7.43, 7.464, 21.865], [0.434, 6.211, 23.449], [0.429, 7.463, 21.865], [9.181, 7.506, 23.822], [5.676, 8.606, 20.305], [2.212, 9.42, 18.401], [5.683, 10.314, 23.872], [0.152, 1.93, 15.78], [2.846, 9.756, 16.325], [0.264, 2.847, 17.726], [9.178, 6.204, 19.493], [2.179, 7.504, 23.824], [3.955, 2.845, 17.803], [2.181, 8.875, 22.351], [7.433, 6.211, 23.448], [3.926, 7.463, 21.866], [8.895, 0.945, 19.483], [0.432, 0.962, 23.447], [0.432, 9.989, 22.059], [0.241, 2.175, 19.609], [4.059, 8.354, 18.303], [5.896, 0.916, 19.695], [8.291, 6.174, 14.938], [0.428, 2.212, 21.863], [2.05, 6.008, 19.423], [0.816, 0.316, 18.931], [6.96, 1.3, 15.62], [7.499, 7.246, 19.799], [9.182, 10.314, 23.873], [3.925, 2.212, 21.863], [3.862, 1.25, 16.516], [0.433, 4.74, 22.06], [2.182, 10.313, 23.873], [2.166, 2.968, 20.014], [5.679, 2.256, 23.818], [8.638, 2.536, 15.924], [4.06, 6.911, 19.708], [2.184, 5.063, 23.874], [3.932, 0.962, 23.447], [9.179, 2.256, 23.818], [3.932, 4.739, 22.059], [5.679, 7.505, 23.821], [9.182, 3.626, 22.347], [0.287, 3.878, 14.938], [7.432, 0.962, 23.446], [3.931, 9.988, 22.059], [9.15, 3.364, 20.215], [7.122, 2.138, 13.627], [5.681, 8.876, 22.348], [4.098, 2.183, 19.7], [7.427, 2.215, 21.862], [5.893, 6.146, 19.805], [9.399, 9.761, 18.552], [9.183, 5.064, 23.873], [9.289, 8.659, 20.283], [7.433, 4.741, 22.057], [0.452, 8.331, 18.161], [2.125, 2.042, 15.951], [2.207, 4.381, 17.338], [8.617, 0.867, 12.307], [8.118, 3.275, 16.952], [2.972, 7.243, 15.107], [8.291, 0.063, 14.638], [7.184, 8.301, 14.034], [4.134, 5.664, 18.01], [4.801, 5.663, 16.837], [8.234, 4.621, 17.004], [0.889, 9.845, 13.799], [9.369, 9.952, 15.413], [5.829, 0.123, 16.84], [6.713, 4.078, 14.929], [4.034, 5.22, 15.778], [3.843, 6.107, 14.595], [6.798, 3.462, 13.69], [0.295, 10.368, 14.918], [6.12, 6.04, 16.674], [9.415, 0.126, 16.706]]}, "structure_after_r2SCAN": {"cell_angstrom": [10.5, 10.5, 29.0], "elements": "Si O O Si Si O O O O Si O O O Si O Si O Si O O O O Si O Si Si Si Si O O Si O O O Si Si Si Si O O O O Si O O O Si O O O O O O O O Si O O O O O O O O O Si O Si O Si O Si O O O Hf O O Hf O Hf Hf Hf O O Hf Hf O Hf O O O Hf O Hf O O O O O Hf Hf O O Hf O Hf O O O O O O Hf Hf O O Hf O O O O O Hf O Hf O O O Hf O Hf O O O Hf Hf O O Hf O O O O O La La B O O O O B O B B O O O B B O O O", "tags": "01111010111010101101110001110011001101001000010100111111110111100010000121221121212121122221121111212221221111211112212212112222221221121211212111111111111111111111", "positions_angstrom": [[6.169, 8.598, 8.507], [0.266, 9.485, 12.66], [10.022, 3.181, 9.709], [10.5, 8.066, 11.854], [7.573, 4.965, 15.74], [3.147, 6.063, 6.748], [2.778, 5.264, 10.96], [7.966, 6.501, 6.005], [5.396, 8.061, 9.813], [8.802, 7.299, 14.368], [10.55, 1.636, 13.51], [3.481, 0.656, 8.168], [6.601, 3.589, 12.416], [1.668, 5.991, 7.438], [7.73, 7.182, 10.602], [1.436, 3.488, 6.139], [4.804, 8.909, 14.528], [3.274, 8.52, 14.953], [7.749, 8.847, 8.699], [1.49, 3.567, 12.362], [4.982, 1.249, 10.187], [1.417, 7.401, 11.5], [9.06, 3.06, 6.485], [9.16, 4.525, 7.129], [2.323, 1.757, 8.356], [9.548, 4.251, 10.796], [6.503, 4.444, 11.072], [1.555, 6.162, 10.444], [2.502, 4.258, 5.126], [5.231, 5.897, 5.348], [8.696, 7.79, 9.465], [7.999, 4.588, 10.478], [0.892, 1.212, 8.877], [1.892, 6.64, 8.918], [6.181, 7.344, 11.021], [0.292, 3.233, 13.348], [6.396, 6.218, 6.492], [5.788, 7.818, 13.83], [6.425, 4.864, 7.429], [9.197, 1.808, 7.518], [5.485, 1.497, 15.31], [5.918, 7.503, 7.348], [6.14, 3.351, 6.852], [2.119, 2.193, 6.803], [5.834, 2.175, 7.922], [3.027, 2.837, 9.38], [3.899, 4.96, 5.775], [5.964, 8.299, 12.288], [10.445, 3.09, 5.544], [4.702, 3.563, 6.103], [5.14, 6.38, 13.983], [3.915, 3.084, 11.897], [10.56, 5.503, 10.584], [9.53, 3.728, 12.374], [5.759, 5.846, 11.362], [4.323, 2.738, 10.383], [5.519, 3.757, 9.999], [9.006, 0.847, 10.033], [7.493, 2.953, 5.97], [3.179, 5.082, 13.606], [9.502, 7.273, 12.876], [9.832, 8.47, 10.423], [2.309, 9.149, 13.786], [9.209, 6.753, 8.336], [0.376, 6.528, 6.518], [5.028, 0.92, 8.586], [9.68, 8.19, 15.374], [9.854, 1.72, 9.0], [5.696, 10.062, 8.086], [9.309, 6.097, 6.888], [1.32, 4.409, 7.499], [2.911, 4.302, 12.277], [7.836, 9.241, 21.997], [7.608, 2.017, 17.67], [2.583, 1.506, 23.762], [6.087, 2.877, 22.287], [7.874, 8.157, 18.312], [4.027, -0.201, 18.593], [4.338, 5.461, 23.39], [2.583, 7.905, 20.154], [2.586, 2.876, 22.289], [5.993, 9.082, 18.514], [9.586, 8.127, 22.29], [6.058, 2.686, 20.185], [6.089, 4.315, 23.813], [7.799, 1.653, 19.704], [0.797, 6.468, 19.728], [7.835, 6.715, 21.806], [0.838, 5.462, 23.39], [0.834, 6.714, 21.805], [9.586, 6.757, 23.763], [6.026, 7.914, 20.213], [2.59, 8.808, 18.351], [6.088, 9.566, 23.812], [0.497, 1.662, 15.712], [3.026, 9.358, 16.328], [0.648, 2.332, 17.705], [9.593, 5.541, 19.416], [2.584, 6.756, 23.765], [4.302, 2.262, 17.824], [2.586, 8.126, 22.291], [7.838, 5.462, 23.389], [4.331, 6.714, 21.806], [9.298, 0.268, 19.452], [0.837, 0.213, 23.387], [0.836, 9.24, 21.999], [0.639, 1.531, 19.549], [4.43, 7.738, 18.186], [6.309, 0.228, 19.616], [8.698, 5.804, 14.95], [0.833, 1.464, 21.803], [2.439, 5.38, 19.317], [1.18, -0.297, 18.801], [7.332, 0.84, 15.663], [7.914, 6.574, 19.722], [9.586, 9.565, 23.813], [4.33, 1.464, 21.804], [4.183, 0.754, 16.491], [0.838, 3.991, 22.0], [2.587, 9.564, 23.814], [2.556, 2.288, 20.017], [6.084, 1.507, 23.758], [8.952, 2.24, 15.853], [4.51, 6.301, 19.633], [2.589, 4.314, 23.815], [4.337, 0.213, 23.388], [9.584, 1.507, 23.759], [4.337, 3.99, 22.0], [6.084, 6.756, 23.761], [9.587, 2.878, 22.287], [0.61, 3.573, 14.906], [7.837, 0.213, 23.386], [4.336, 9.24, 22.0], [9.544, 2.682, 20.168], [7.389, 1.799, 13.692], [6.086, 8.128, 22.289], [4.496, 1.502, 19.675], [7.832, 1.466, 21.803], [6.316, 5.476, 19.75], [9.764, 9.129, 18.434], [9.588, 4.316, 23.813], [9.684, 7.996, 20.198], [7.838, 3.993, 21.997], [0.828, 7.72, 18.08], [2.494, 1.655, 15.866], [2.631, 3.868, 17.353], [8.823, 0.658, 12.253], [8.372, 2.878, 16.913], [3.069, 6.951, 15.103], [8.553, -0.341, 14.518], [7.289, 7.844, 14.383], [4.604, 5.087, 17.934], [5.1, 5.306, 16.694], [8.312, 4.227, 17.0], [1.053, 9.61, 13.809], [9.578, 9.617, 15.388], [6.176, -0.42, 16.79], [6.947, 3.867, 14.751], [4.22, 4.96, 15.696], [3.918, 5.855, 14.539], [6.966, 3.092, 13.62], [0.496, 10.131, 14.957], [6.37, 5.794, 16.452], [9.443, -0.289, 16.699]]}, "run_times": ["melt and quench of 2 cells with the learned potential PET-MAD, 64 runs (164 atoms): 2,804 to 8,060 s each on 4 vCPUs (AMD EPYC, Intel Xeon).", "r²SCAN relaxation, 128 runs (164 atoms): 140 to 1,223 s each on 16 vCPUs (AMD EPYC, Intel Xeon).", "HSE06 single point, 4 runs (164 atoms): 433 to 554 s each on 16 vCPUs (AMD EPYC)."]}